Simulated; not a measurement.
{"formula": "Pb4Ti3TeO13", "space_group": "R3m", "property": "refractive index and optical absorption", "method": {"name": "r²SCAN by independent particles, moved to HSE06's gap, without excitons, local fields, phonons or spin–orbit coupling", "program": "dft", "known_error": "In our tests on 54 crystals with direct gaps over 1.2 eV, it missed the refractive index measured below the gap by 3% on average, while Abbe numbers were about a quarter too high, and absorption near the edge was often only half the measured."}, "notes": ["If p, d or f levels of Pb and Te form a band edge, spin–orbit coupling mixes them, which can brighten a weak or forbidden transition, though not one that parity forbids.", "The onsets share the error of HSE06's gap. In our tests on 25 oxides of early transition metals to which it gave 2 to 4 eV, HSE06 missed the measured gap, mostly an edge of absorption, by 0.4 eV on average, and was usually too wide.", "The remaining notes are on the crystal's structure and ground state.", "The gap in r²SCAN is typically 20 to 30% too narrow, by our tests.", "With spin–orbit coupling a gap in r²SCAN is usually too narrow, so it needn't be nearer the real one than the gap without."], "caution": "Some of these results are doubtful; see the notes after them.", "structure": {"cell": {"a": 7.309, "c": 18.027}, "sites": [["Pb", "3a", 0, 0, 0], ["Pb", "9b", 0.1625, 0.8375, 0.8339], ["Ti", "9b", 0.1649, 0.8351, 0.3371], ["Te", "3a", 0, 0, 0.5045], ["O", "3a", 0, 0, 0.128], ["O", "9b", 0.1253, 0.8747, 0.4449], ["O", "9b", 0.1292, 0.8708, 0.6962], ["O", "9b", 0.2062, 0.7938, 0.2293], ["O", "9b", 0.2084, 0.7916, 0.9821]], "relaxed_in": "r²SCAN", "starting_structure": "a calculated one from the Materials Project"}, "values": {"refractive_index_at_long_wavelengths": 2.44, "electronic_permittivity": 5.98, "refractive_index_at_589_nm": 2.58, "refractive_index_at_589_nm_by_polarisation": {"across c": 2.62, "along c": 2.5}, "birefringence_at_long_wavelengths": 0.102, "birefringence_at_589_nm": 0.125, "abbe_number": null, "onset_of_direct_absorption_at_1_per_μm_eV": 3.35, "onset_above_band_gap_eV": 0.95, "onset_of_direct_absorption_at_10_per_μm_eV": 3.79, "direct_absorption_at_589_nm_per_μm": 0, "efficiency_of_an_ideal_solar_cell_0.5_μm_thick_by_direct_absorption_percent": 1.5}, "ground_state": {"method": "r²SCAN", "program": "dft", "energy_above_hull_meV_per_atom": 0, "magnetic_order": "none"}, "notes_on_the_results": {"notes": ["Every transition is moved up by 0.78 eV, which makes the least direct gap 3.21 eV, as in HSE06. The band gap in HSE06 is 2.40 eV, and without phonons nothing is absorbed between the two.", "The transition across r²SCAN's least direct gap, at Γ, is weak: its Kane energy 2|p|²/m is 0.72 eV, as a mean over polarisations (1.1 across c and 0.00 along c). That is summed over the 2 transitions within about 0.03 eV of the lowest. The first transition at that point whose mean Kane energy is 1 eV or more lies 0.27 eV higher.", "The polarisations' onsets lie close together: their spread, from where one reaches 1 per μm to where all do, is 0.03 eV.", "Up to 10 eV, the mean ε₂, smoothed by 0.1 eV, has peaks of 11 at 4.7 eV and 6.2 at 7.3 eV.", "The mean index rises by 0.1146 from 656 to 486 nm, for an Abbe number of 13.8, which doesn't count, since with phonons the crystal would absorb some of that light across its indirect gap.", "Sunlight (AM1.5G) offers 7.5 mA/cm² above the band gap of 2.40 eV, of which a film 500 nm thick on a mirror, with no reflection at its front, absorbs 0.8 by direct transitions. With only the radiative loss of a perfect absorber with that gap, a film's efficiency would be 1.5%. With so indirect a gap a real film also absorbs with a phonon's help, as silicon does, and could be far more efficient.", "Spin–orbit coupling, which is left out, narrows the least direct gap by 0.14 eV, and may move the onsets by as much."]}, "run_times": {"this_property": ["HSE06 single point with band energies (21 atoms, 50 k-points, bands at 2 k-points): 60 s on 16 vCPUs (AMD EPYC).", "r²SCAN single point with independent-particle optics (21 atoms, 4×4×4 k-mesh, 169 bands, k·p interpolation between the k-points): 52 s on 4 vCPUs (AMD EPYC).", "r²SCAN single point with independent-particle optics (21 atoms, 4×4×4 k-mesh, 1 k-point for the optics, 45 empty bands): 22 s on 4 vCPUs (AMD EPYC).", "Together these used 21 vCPU-minutes."]}}